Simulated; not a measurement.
{"formula": "Sc5Ni4In", "space_group": "P4/mmm", "property": "relaxed structure and formation energy", "method": {"name": "r²SCAN", "program": "dft", "known_error": "On alloys and other crystals with few anions or none in our tests, it missed measured formation enthalpies by 0.05 eV per atom and volumes by 1.5% on average. Its competing phases and elements may have used any of our builds. Put on one zero, their energies agreed within 0.13 meV per atom in nine of ten, but about one magnetic run in fifty ended in another state."}, "notes": ["A learned potential took the relaxation's first steps, and DFT finished it. No distortion of lower symmetry was looked for, except any that an order of spins or orbitals brings, so the crystal may be unstable against one.", "The hull is built from a list of measured and predicted phases of these elements, in the same method. Most of those were relaxed by a learned potential and then loosely by DFT, which in a few left the potential's cell as it was.", "In our tests the cohesive energies of 22 transition metals missed by 0.4 eV per atom on average, and a compound carries its elements' errors in proportion.", "The states at the Fermi level are averaged over about 0.1 eV.", "A label such as Sc1 counts that element's sites, in the structure's order.", "The formation energy is relative to hcp Sc (ferromagnetic in r²SCAN, unlike the real metal; the moments lower that metal by about 40 meV per Sc atom), ferromagnetic fcc Ni and tetragonal In.", "Our list of phases has no other structure of this formula, so none was compared."], "structure": {"cell": {"a": 3.156, "c": 17.006}, "sites": [["Sc", "1a", 0, 0, 0], ["Sc", "2g", 0, 0, 0.1843], ["Sc", "2g", 0, 0, 0.3677], ["Ni", "2h", 0.5, 0.5, 0.0911], ["Ni", "2h", 0.5, 0.5, 0.276], ["In", "1d", 0.5, 0.5, 0.5]], "relaxed_in": "r²SCAN", "before_relaxation": {"source": "a calculated one from the Alexandria database", "space_group": "P4/mmm", "cell": {"a": 3.22, "c": 16.639}, "sites": [["Sc", "1a", 0, 0, 0], ["Sc", "2g", 0, 0, 0.1879], ["Sc", "2g", 0, 0, 0.3734], ["Ni", "2h", 0.5, 0.5, 0.0934], ["Ni", "2h", 0.5, 0.5, 0.2828], ["In", "1d", 0.5, 0.5, 0.5]]}}, "values": {"formation_energy_eV_per_atom": -0.482, "energy_above_hull_meV_per_atom": 13, "cohesive_energy_eV_per_atom": 4.6, "band_gap_eV": 0.0, "states_at_fermi_level_per_eV_per_atom": 0.64, "unenhanced_sommerfeld_coefficient_mJ_per_K2_per_mol_of_atoms": 1.52, "density_g_per_cm3": 5.63, "volume_Å3_per_atom": 16.94, "magnetic_order": "none", "dimensions_of_bonding": 3, "is_polar": false, "nearest_neighbours_Å": {"Sc–Ni": 2.72, "In–In": 3.16}, "neighbours": {"Sc1": "8 Ni at 2.72 Å and 6 Sc (2 at 3.13 and 4 at 3.16 Å)", "Sc2": "8 Ni (4 at 2.72 and 4 at 2.74 Å) and 6 Sc (1 at 3.12, 1 at 3.13 and 4 at 3.16 Å)", "Sc3": "4 Ni at 2.72 Å, 5 Sc (1 at 3.12 and 4 at 3.16 Å) and 4 In at 3.17 Å", "Ni1": "8 Sc (4 at 2.72 and 4 at 2.74 Å) and 6 Ni (1 at 3.10, 1 at 3.14 and 4 at 3.16 Å)", "Ni2": "8 Sc at 2.72 Å and 5 Ni (1 at 3.14 and 4 at 3.16 Å)", "In": "4 In at 3.16 Å and 8 Sc at 3.17 Å [cuboctahedron]"}, "shortest_distances_of_other_pairs_Å": {"Ni–In": 3.81}, "lowest_mixture_of_other_formulas": [{"formula": "ScNi", "space_group": "Pm-3m", "share_of_atoms": 0.705, "formation_energy_eV_per_atom": -0.466, "structure_is_from": "the Materials Project"}, {"formula": "Sc5Ni2In4", "space_group": "Pbam", "share_of_atoms": 0.232, "formation_energy_eV_per_atom": -0.594, "structure_is_from": "the Materials Project"}, {"formula": "Sc8NiIn3", "space_group": "P6_3mc", "share_of_atoms": 0.063, "formation_energy_eV_per_atom": -0.453, "structure_is_by_analogy": true}], "energy_above_that_mixture_meV_per_atom": 13}, "notes_on_the_results": {"notes": ["The relaxed crystal is itself among the listed phases, one from Alexandria.", "No lower state came from starting with parallel or opposed spins."]}, "run_times": {"relaxation_and_ground_state": ["The learned potential PET-OMat, first guess at the structure, which DFT may not use (10 atoms): 6 s on 4 vCPUs (AMD EPYC).", "r²SCAN single point, 7 runs (10 atoms): from 11 s (256 k-points, light settings) to 32 s (256 k-points, spin-polarised, light settings) on 4 vCPUs (AMD EPYC), summing to 2.3 min.", "r²SCAN single point, 4 runs (20 atoms, 128 k-points, spin-polarised, light settings): 13 to 21 s each on 16 vCPUs, summing to 68 s.", "r²SCAN relaxation, 2 runs (10 atoms): 11 s (484 k-points, 4 steps) and 14 s (288 k-points, 7 steps) on 16 vCPUs (AMD EPYC).", "r²SCAN single point with band energies (10 atoms, 324 k-points, bands at 162 k-points): 11 s on 16 vCPUs (AMD EPYC).", "Together these used 37 vCPU-minutes."]}}